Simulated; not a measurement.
{"step": "Co(Me-amd)* → Co(CH3NC(CH2)NCH3)* + H*", "abbreviations": {"Me-amd": "N,N'-dimethylacetamidinate, C4H9N2"}, "face": "CoSi₂(111)", "about": "Part of a network of reactions for the thermal atomic layer deposition of CoSi2 on itself. The slab was cut from the crystal at rev-vdW-DF2's lattice (a = 5.349 Å), and is 10.7 Å thick, with its lowest 50% of atoms held and Si outermost. In rev-vdW-DF2 it had the lowest surface energy of 18 endings of 9 low-index faces that aren't polar, each in its smallest cell, at chemical potentials midway between those of the film's equilibria with its two neighbouring solids. In rev-vdW-DF2's tests of this slab with Cl, CO and an adatom, a finer k-mesh than the energies' moved an energy of adsorption by up to 0.02 eV (1.6%), a wider cell (where the site was the same) by 0.01 eV (1.2%), and more held layers by 0.09 eV (7.5%), where the percentages are of those energies' mean size.", "method": "Plane-wave PAW DFT in our DFT code. rev-vdW-DF2 made the structures and vibrations, from starts that learned potentials proposed, and r²SCAN+rVV10, optB88-vdW and RPBE are single points on those structures. optB88-vdW is close kin to rev-vdW-DF2, so their agreement shows little, and RPBE has no dispersion, so it binds large fragments too weakly. A star marks what is adsorbed. Each fragment is alone in its cell on a clean face, where a film that grows is crowded and rough. Energies are electronic, with no zero-point energy unless they say so. The slab is Co36Si72, with its lowest 54 atoms held, in a cell of 1.12 nm² by 30 Å, with a dipole correction. Its k-mesh is 2×2 shifted for structures and 3×3 shifted for energies, which are extrapolated from a Gaussian smearing of 0.2 eV. Each energy had a search for lower electronic states. rev-vdW-DF2's also tested for a magnet, and the other methods have spin only where it found one. Wavenumbers are with the slab held still, so by the reduced mass the stretch of a bond to one of its atoms is too low, by up to about half where that atom is much the lighter. Reactants and products are each at their lowest found, and apart, from runs that aren't among those timed here. Atoms count as bonded within 1.22 times the sum of their covalent radii plus 0.1 Å, and hollows of different stacking aren't told apart.", "search": "The learned potential PET-MAD began 18 scans and 40 guesses with the bonds half made, and refined the lowest, which it also tried at 24 other places. Another learned potential climbed from 32 copies of the lowest tops. DFT tried 3 of the lowest paths, and a lower one may exist. Moves between sites and conformers are taken to be faster than the step. One calculator jumped between all these structures, which is the likely cause of any warning on its trajectory's energy.", "known_errors": ["Against 15 barriers of small molecules on Ru, Rh, Ir and NiAl, derived from measurements (three are those of functionals that match molecular beams, one of them RPBE), the mean absolute error was 0.41 eV (46% of the mean size) in rev-vdW-DF2, 0.50 (55%) in r²SCAN+rVV10, 0.35 (39%) in optB88-vdW and 0.16 (18%) in RPBE. On average rev-vdW-DF2 put the 7 from the gas 0.56 eV (77%) too low, the 5 splittings on the surface 0.29 eV (31%) too low and the 3 recombinations 0.28 eV (22%) too high. In rev-vdW-DF2, 29 differences between them of over 0.2 eV (0.87 on average) were 58% off, and 86% had the right sign. So rev-vdW-DF2 missed our pass mark (0.2 eV and 25%, with differences under 50% off and 85% right in sign). RPBE met it. Trends between faces are barely tested. No measured case had a halogen, a precursor or a large ligand, or was on Mo or a silicide.", "In all 26 whole reactions that were checked against tabulated enthalpies (of metal halides, carbonyls and RuO₄), all four methods put the way from the gaseous precursor to the film too far uphill, by a mean 1.6 to 1.9 eV a molecule (47% to 57% of the mean size). Their spread doesn't show this error, and how it's shared among the steps is unknown.", "A random 162 steps were searched again on PET-MAD alone, about three times as hard and from another seed. In rev-vdW-DF2 its top was over 0.1 eV lower (about 14% of a typical barrier) in 24, and that much higher in 11. Only 10 of the lower ones were converged saddles that lead to the products, and those were at most 0.5 eV lower.", "As a test of the program alone, VASP made r²SCAN+rVV10 single points on the same structures for 1099 steps of smaller fragments without spin. Its barriers differed from our DFT code's by a mean 0.004 eV (0.6% of their mean size), and by at most 0.03."], "outcome": "The top is a saddle that was converged on DFT's forces, with a negative curvature along its mode. DFT relaxations from its two sides gave the structures before and after it. Those could stop at 0.05 eV/Å, so either may be a shelf and no true minimum.", "top_above_the_reactants_eV": {"rev-vdW-DF2": 1.57, "r²SCAN+rVV10": 1.45, "optB88-vdW": 1.74, "RPBE": 2.24, "range": "0.79 eV, 45% of their mean size (0.29 eV without RPBE)"}, "reaction_energy_eV": {"rev-vdW-DF2": 0.83, "r²SCAN+rVV10": 0.62, "optB88-vdW": 0.94, "RPBE": 1.45, "range": "0.83 eV, 86% of their mean size (0.32 eV without RPBE)", "signs": "agree"}, "rates": {"about": "By transition-state theory, at kT/h over the highest in free energy of the top and the two sides, with no tunnelling, diffusion or count of equivalent paths. Where two fragments meet, a constant is per site, and is to be multiplied by both coverages. The adsorbate's atoms vibrate harmonically on a rigid slab, with imaginary modes and those under 50 cm⁻¹ raised to that, which understates the entropy of what is loosely bound.", "°C": [200, 300, 400], "forward": {"rev-vdW-DF2_zero_point_change_to_the_top_eV": -0.2, "rev-vdW-DF2_prefactor_over_the_top_at_300_°C_per_s": "2.2e+11", "log10_rate_constant_per_s": {"rev-vdW-DF2": [-3.3, -0.7, 1.1], "r²SCAN+rVV10": [-2.0, 0.3, 2.0], "optB88-vdW": [-5.1, -2.2, -0.1], "RPBE": [-10.4, -6.6, -3.9], "range": [8.4, 6.9, 5.9], "range_without_RPBE": [3.1, 2.5, 2.1]}}, "backward": {"rev-vdW-DF2_zero_point_change_to_the_top_eV": -0.06, "rev-vdW-DF2_prefactor_over_the_top_at_300_°C_per_s": "5.8e+12", "log10_rate_constant_per_s": {"rev-vdW-DF2": [5.5, 6.8, 7.7], "r²SCAN+rVV10": [4.6, 6.0, 7.1], "optB88-vdW": [4.9, 6.3, 7.3], "RPBE": [4.9, 6.3, 7.3], "range": [0.9, 0.8, 0.6], "range_without_RPBE": [0.9, 0.8, 0.6]}}}, "in_rev-vdW-DF2": {"apart": {"Co(Me-amd)*": "Co to 3 Co and 4 Si; N to 1 Si", "Co(CH3NC(CH2)NCH3)*": "Co to 3 Co and 4 Si; N to 1 Co and 1 Si; N to 1 Si", "H*": "H to 1 Co and 1 Si"}, "along_the_path": {"before": {"eV_against_the_top_on_the_structures_mesh": -0.72, "parting_C8–H9_Å": 1.11, "bonded": "Co to 3 Co and 4 Si; N to 1 Co and 1 Si"}, "top": {"eV_against_the_top_on_the_structures_mesh": 0.0, "parting_C8–H9_Å": 1.48, "bonded": "Co to 3 Co and 4 Si; N to 1 Si; N to 1 Co and 1 Si"}, "after": {"eV_against_the_top_on_the_structures_mesh": -0.78, "parting_C8–H9_Å": 2.88, "bonded": "Co to 3 Co and 4 Si; N to 1 Si; H to 1 Co and 1 Si; N to 1 Co and 1 Si"}}, "at_the_top": {"bonds_to_the_slab_Å": {"Co1–Si(s)": [2.23, 2.29, 2.31, 2.32], "Co1–Co(s)": [2.5, 2.51, 2.63], "N6–Si(s)": [1.96], "N12–Si(s)": [1.85], "N12–Co(s)": [2.14]}, "own_bonds_Å": {"Co1–N6": 2.08, "C2–N6": 1.48, "N6–C7": 1.4, "C7–C8": 1.4, "C7–N12": 1.43, "N12–C13": 1.48}, "bader_charge_e": -1.32, "bader_charges_e": {"Co1": -0.11, "C2": 0.3, "N6": -1.26, "C7": 0.68, "C8": -0.08, "N12": -1.32, "C13": 0.28}, "work_function_eV": {"clean": 5.15, "with_it": 4.03}, "d_band_centre_of_the_bonded_atoms_when_clean_eV": -1.26, "largest_move_of_a_slab_atom_Å": 0.19, "wavenumbers_cm-1": "1138i 116 144 161 170 193 210 225 228 230 247 273 287 305 365 380 519 568 619 636 801 881 914 995 1013 1034 1089 1092 1121 1146 1149 1232 1341 1382 1396 1412 1428 1430 1454 1483 2916 2931 2986 2996 3011 3044 3050 3125", "structure_Å": "Co1 0.00 0.00 0.68; C2 0.74 -2.07 2.83; H3 0.35 -1.87 3.85; H4 1.04 -3.12 2.76; H5 1.61 -1.44 2.65; N6 -0.30 -1.71 1.84; C7 -1.55 -2.33 1.98; C8 -1.63 -3.67 2.37; H9 -1.05 -4.31 1.18; H10 -0.88 -4.06 3.06; H11 -2.63 -4.10 2.48; N12 -2.64 -1.64 1.36; C13 -3.18 -0.65 2.32; H14 -3.65 -1.18 3.16; H15 -3.93 -0.02 1.82; H16 -2.36 -0.01 2.69; Si(s) 0.01 -0.04 -1.55; Co(s) 1.94 -1.11 -0.70; Co(s) 0.06 2.13 -0.65; Co(s) -1.88 -1.09 -0.57; Si(s) 0.13 -2.21 0.00; Si(s) -1.86 1.20 0.12; Si(s) 1.97 1.08 0.15; Si(s) -3.80 -2.31 0.08"}}, "run_times": ["a search for a fragment's poses with the learned potential PET-MAD (124 atoms): 1,429 s on 16 vCPUs (AMD EPYC).", "a search for a step's saddles with the learned potential PET-MAD (124 atoms): 2,261 s on 16 vCPUs (AMD EPYC).", "rev-vdW-DF2 search for a saddle and its ends in our DFT code, with the learned potential PET-MAD choosing the steps, 2 runs (124 atoms): 535 to 1,066 s each on 16 vCPUs (AMD EPYC).", "rev-vdW-DF2 relaxation of a slab in our DFT code (108 atoms): 32 s on 16 vCPUs (AMD EPYC).", "rev-vdW-DF2 single point on a slab in our DFT code, with a search for lower electronic states, 3 runs (108 to 124 atoms): 27 to 418 s each on 16 vCPUs (AMD EPYC).", "r²SCAN+rVV10 single point on a slab in our DFT code, with a search for lower electronic states, 2 runs (108 to 124 atoms): 159 to 169 s each on 16 vCPUs (AMD EPYC).", "optB88-vdW single point on a slab in our DFT code, with a search for lower electronic states, 2 runs (108 to 124 atoms): 43 to 78 s each on 16 vCPUs (AMD EPYC).", "RPBE single point on a slab in our DFT code, with a search for lower electronic states, 2 runs (108 to 124 atoms): 38 s each on 16 vCPUs (AMD EPYC).", "searches for saddles and their ends with a learned potential, and not DFT (124 atoms): 24 s on one shared H100.", "rev-vdW-DF2 force constants of an adsorbate by finite differences in our DFT code, 3 runs (124 atoms): 472 to 595 s each on 16 vCPUs (AMD EPYC)."]}